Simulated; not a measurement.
{"film": "amorphous In–Ga–Zn oxide (In:Ga:Zn = 1:3:2)", "defect": "one added F", "series": "Added F atoms in amorphous In–Ga–Zn oxide (In:Ga:Zn = 1:3:2), from site to site", "method": "Plane-wave PAW DFT in our DFT code, at the one k-point (¼, ¼, ¼) and at the film's own fixed lattice. r²SCAN found the structures, with the middle of a smooth cutoff at 330 eV in the searches and then at 540 eV. HSE06, DD-PBE0 and HISS are single points at those structures, at 510 eV. DD-PBE0 has 1/ε∞ = 0.294 of exact exchange, by the film's calculated ε∞, and HISS is a double range-separated hybrid. An even number of electrons was relaxed without spin, and then tested for a lower magnetic state in r²SCAN, but not in the hybrids. \"HSE06, relaxed\" is no single point, but has each structure converged again in HSE06. At each charge DFT relaxed starting structures about the site. Where a first round of those gave a form of the wanted sort, with an even number of electrons, a learned potential proposed more. The lowest form of that sort was taken, which needn't be the lowest in the cell. Where hops were searched, it then settled, step by step, into any lower minimum that it reaches with its charge kept, either over less than 0.2 eV or, if that minimum is no hop away, by a way no higher than its lowest hop. The film wasn't annealed about it. Only the ion F⁻ was searched, between the film's atoms or in the place of an O that it pushes out. The first starts lay within about 3.5 Å of the chosen O, and were followed wherever they relaxed to. A formation energy has the Fermi level at the same method's conduction edge, counts F from ½F₂ at rest, and has Kumagai and Oba's correction for a charge's images. The edges are from a 2×2×2 mesh through Γ. Electrons that spread over more than a quarter of the atoms are the band's, and give no value. Atoms' charges and spins, lengths and harmonic wavenumbers are r²SCAN's, the last with all but the defect's own atoms held. A free energy adds the ideal gases, those atoms' modes and an O₂'s spin states, less the chosen O's three modes for each O of the film that those atoms include or replace, and no other change in the film's vibrations or edges. To see whether the glass itself had relaxed, each of r²SCAN's forms was undone and relaxed, which can miss a gain. A form one hop away wasn't, and may include one. It's the end of a hop that was recorded, and others may end lower. In, Ga and Zn count as bonded to O, F or N within 2.65, 2.35 and 2.5 Å, and to Cl within 0.35 more. Two anions are bonded within 2.1 Å, or 2.3 with Cl. A metal's count of O leaves out an added O₂. Its bond to O is broken or made if it passes that length by 0.15 Å on both sides. Coordinates are in Å from the middle of the defect's anions, or from the O that has most of a lone hole, as are a form's distances to the chosen site and to other forms. The film's change leaves out any atom that is added or taken out, with its bonds.", "film's_making": "The film is modelled by 8 cubic, periodic and stoichiometric cells of 168 atoms, with no surface and no hydrogen of their own. A learned potential cooled each from a melt, at 10 K/ps from 1,900 to 700 K, at no pressure. r²SCAN relaxed the cells to zero pressure, though a cube keeps a shear stress of about 1 GPa, and aged them: it put a vacancy (neutral, and +2) or a proton at each O, or a hydride beside each metal atom, relaxed, undid that and relaxed again, and kept any form that was over 0.04 eV lower with no O–O or metal–metal bond. A wider search can still find lower ones. A sputtered or ALD film isn't made so, and its structure may differ.", "known_errors": "At 30 sites of ten such defects in three compositions, r²SCAN's search was repeated with up to twice the starts and other random shakes. Of their 55 forms, 51 kept their energy within 0.05 eV. The other four differed by 0.3 to 0.5 eV (20 to 35% of r²SCAN's mean gap), two each way, so a search can miss a lower form. In cells four times as large, relaxed again in r²SCAN at the lower cutoff and with no new search, 55 formation energies moved by 0.13 eV, and 39 levels by 0.12 (root mean squares; both about 9% of that gap). Those of charged added O, of two holes and of two trapped electrons moved by up to 0.5. At the same structures, 16 r²SCAN levels differed in VASP by 0.04 eV, and 47 formation energies by 0.08 (root mean squares; 3 and 6% of that gap).", "lab_check": "No energy or level of this defect in an amorphous film was compared with a measurement, so those and their trends with composition are unchecked. In crystals, the enthalpies of making ZnF₂ and GaF₃ from their metals' oxides and F₂, with O₂ given off, were compared with measured ones, at 298 K and with r²SCAN's harmonic modes. HSE06's were 2.5% off (0.05 eV for each F; a root mean square), within our bar of 0.2 eV, r²SCAN's and DD-PBE0's 3%, and HISS's 6%. HSE06's gap of amorphous InGaZnO₄ is 21% under measured ones, and DD-PBE0's and HISS's are 8 to 9% over.", "cell": {"atoms": "In12 Ga36 Zn24 O96", "side_Å": 12.81, "film's_density_g/cm³": 5.48}, "site": "cell 2, site 167, an O that was chosen at random, apart from its cell's others", "cell's_gap_eV": {"r²SCAN": 1.63, "HSE06": 2.78, "DD-PBE0": 3.92, "HISS": 3.7, "HSE06, relaxed": 2.83}, "calculated_static_permittivity_in_the_correction": 11.3, "charges": [{"charge": "−1", "starting_structures": "45", "it_is": "a fluoride ion", "its_anions": [{"atom": "F", "its_metals_(and_how_many_O_each_has)": "Ga at 1.91 Å (4 O), Zn at 2.16 Å (4 O)", "Bader_charge_e": -0.8}], "from_the_chosen_site_Å": 3.17, "film's_change": {"furthest_move": "Zn by 0.73 Å", "move_over_0.5_Å": "1 Zn and 1 O", "bonds_broken": "1 In–O and 2 Zn–O", "bonds_made": "2 Zn–O"}, "atoms_within_3.5_Å_xyz": "F 0.00 0.00 0.00; Ga -0.47 1.03 1.54; Zn 0.66 1.10 -1.73; Ga -2.30 -0.37 -0.97; O -1.26 0.11 -2.37; O -2.53 0.91 0.37; O -1.19 -0.55 2.41; O 1.47 0.86 2.18; Ga -1.27 -2.12 1.38; O -0.38 2.71 0.74; O 2.18 1.71 -0.64; O -1.93 -2.05 -0.35; Ga 2.77 0.78 0.78; O 0.43 -2.78 1.47; O 2.97 -1.05 0.91; O 1.45 -0.16 -2.99; Zn -1.74 2.95 -0.67", "its_own_atoms'_wavenumbers_cm⁻¹": [410, 258, 228], "formation_energy_eV": {"r²SCAN": -3.64, "HSE06": -3.57, "DD-PBE0": -4.08, "HISS": -4.07, "HSE06, relaxed": -3.59}, "of_which_the_images'_correction_in_r²SCAN_eV": 0.11, "to_add_for_a_free_energy_eV": {"against": "1 bar of F₂", "100 °C": 0.33}}], "note_on_the_runs": "A run of rough relaxations has up to four, with the time of all and the steps of the longest.", "run_times": ["rough r²SCAN relaxations of a search, in our DFT code, 13 runs (168 to 169 atoms): 239 to 1,747 s each on 4 vCPUs (AMD EPYC, Intel Xeon).", "relaxations with a learned potential, and not DFT (169 atoms): 8 s on one shared H100.", "r²SCAN relaxation and single point, in our DFT code, 2 runs (168 to 169 atoms): 158 to 171 s each on 8 vCPUs (AMD EPYC).", "single points in HSE06, DD-PBE0, HISS, with the search for lower states, in our DFT code (169 atoms): 61 s on one H100.", "HSE06 relaxation and single point, in our DFT code, 2 runs (168 to 169 atoms): 20 to 40 s each on one H100.", "r²SCAN force constants by finite differences, in our DFT code, 2 runs (168 to 169 atoms): 166 to 218 s each on 8 vCPUs (AMD EPYC).", "the molecule F₂ in each method, with its modes, in our DFT code (2 atoms): 341 s on 8 vCPUs (Intel Xeon).", "rough r²SCAN relaxations of a search, in our DFT code (168 atoms): 31 s on 8 vCPUs (AMD EPYC).", "single points in HSE06, DD-PBE0, HISS, with the search for lower states, in our DFT code (168 atoms): 41 s on one H200.", "single points in r²SCAN, HSE06, DD-PBE0, HISS, with the search for lower states, in our DFT code (168 atoms): 127 s on one H200.", "single points in HSE06, with the search for lower states, in our DFT code (168 atoms): 43 s on one H200."]}